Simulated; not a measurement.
{"formula": "C6H10N4O4", "space_group": "P-1", "property": "Bader charges", "method": {"name": "r²SCAN+rVV10, with Bader's analysis of the density", "program": "our DFT code", "known_error": "In our tests on over 100 crystals, our DFT code's and VASP's mean charges of an element differed by 0.01 e in the median, and by about 0.3 e at most, in perchlorates, where our DFT code's match a calculation with all the electrons."}, "notes": ["Sites are numbered by element in the order of the structure's list, and are given only where an element's atoms differ by 0.05 e or more.", "A Bader charge is not an oxidation state: in a salt it's usually smaller, and in an alloy it also counts how the atoms share the space.", "Our own script averages the atoms' charges, and gives any maximum of the density on a bond between two like atoms of a non-metal or metalloid to those atoms.", "The remaining notes are on the crystal's structure and ground state.", "In a crystal of molecules, the gap in r²SCAN+rVV10 was typically 35 to 45% narrower than by G₀W₀ in our tests."], "caution": "The crystal's structure or ground state is in some doubt; see the notes after the results.", "structure": {"cell": {"a": 6.312, "b": 7.352, "c": 10.438, "alpha": 74.04, "beta": 87.91, "gamma": 67.26}, "sites": [["C", "2i", 0.0397, 0.2876, 0.0974], ["C", "2i", 0.1753, 0.1319, 0.9159], ["C", "2i", 0.232, 0.6849, 0.0739], ["C", "2i", 0.2768, 0.294, 0.4916], ["C", "2i", 0.3497, 0.7755, 0.6138], ["C", "2i", 0.3685, 0.7972, 0.3785], ["H", "2i", 0.086, 0.8199, 0.2239], ["H", "2i", 0.1702, 0.8791, 0.5868], ["H", "2i", 0.1963, 0.4519, 0.4277], ["H", "2i", 0.2095, 0.2835, 0.5897], ["H", "2i", 0.2344, 0.1946, 0.4458], ["H", "2i", 0.3166, 0.5583, 0.9182], ["H", "2i", 0.3789, 0.1136, 0.0716], ["H", "2i", 0.3588, 0.6223, 0.6679], ["H", "2i", 0.4284, 0.8296, 0.6787], ["H", "2i", 0.4808, 0.7842, 0.2959], ["O", "2i", 0.0791, 0.3303, 0.196], ["O", "2i", 0.1592, 0.8359, 0.3622], ["O", "2i", 0.3339, 0.0308, 0.8605], ["O", "2i", 0.4308, 0.6253, 0.1205], ["N", "2i", 0.0489, 0.7955, 0.1327], ["N", "2i", 0.1799, 0.6498, 0.9592], ["N", "2i", 0.211, 0.1751, 0.0309], ["N", "2i", 0.4748, 0.7684, 0.4942]], "relaxed_in": "r²SCAN+rVV10", "starting_structure": "a measured one from the Crystallography Open Database"}, "values": {"mean_charges_e": {"C": 1.36, "H": 0.21, "O": -1.24, "N": -1.34}, "charges_of_unlike_sites_e": {"C1": 2.01, "C2": 2.01, "C3": 2.02, "C4": 0.34, "C5": 0.31, "C6": 1.49, "H1": 0.57, "H2": 0.09, "H3": 0.05, "H4": 0.05, "H5": 0.07, "H6": 0.54, "H7": 0.54, "H8": 0.05, "H9": 0.06, "H10": 0.1, "N1": -1.36, "N2": -1.34, "N3": -1.34, "N4": -1.31}, "mean_basin_volumes_Å3": {"C": 6.2, "H": 5.1, "O": 17.9, "N": 12.8}}, "ground_state": {"method": "r²SCAN+rVV10", "program": "our DFT code", "energy_above_hull_meV_per_atom": 109, "magnetic_order": "none"}, "notes_on_the_results": {"notes": ["The remaining notes are on the crystal's structure and ground state.", "Its volume ends 6% smaller than in the measured structure from which it began. The calculation leaves out thermal and zero-point expansion.", "Learned potentials relaxed some other structures of this formula and put them higher, and DFT didn't calculate them, so one may still be lower."]}, "run_times": {"this_property": ["Our DFT code, r²SCAN+rVV10 single point with Bader charges (48 atoms, 100 k-points): 36 s on 16 vCPUs (Intel Xeon)."]}}